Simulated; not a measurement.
{"formula": "TaNbZn", "space_group": "Cmme", "property": "electric field gradients and quadrupole couplings", "method": {"name": "r²SCAN", "program": "dft", "known_error": "In our tests on 74 crystals, 83 quadrupole couplings of various elements lay typically 10% from the measured ones, and within 25% four times in five, though small ones can be far off."}, "notes": ["The gradients are for atoms at rest. Vzz is the tensor's principal value of largest size. A coupling is the size of eQVzz/h, for the isotope's tabulated quadrupole moment Q (Stone, IAEA, INDC(NDS)-0833, 2021).", "Spin–orbit coupling is left out, which can move the gradients at and beside Ta. In our tests it moved some heavy elements' by next to nothing, and Bi's in Bi₂Se₃ by over half."], "caution": "Some of these results are doubtful; see the notes after them.", "values": {"sites": {"Ta": {"Vzz_1e21_V_per_m2": -6.11, "asymmetry": 0.08, "isotope": "181Ta", "quadrupole_coupling_size_MHz": 469, "highest_NQR_line_MHz": 100}, "Nb": {"Vzz_1e21_V_per_m2": -4.38, "asymmetry": 0.7, "Vzz_axis": "along a", "isotope": "93Nb", "quadrupole_coupling_size_MHz": 33.9, "highest_NQR_line_MHz": 5.41}, "Zn": {"Vzz_1e21_V_per_m2": -3.65, "asymmetry": 0.23, "isotope": "67Zn", "quadrupole_coupling_size_MHz": 10.8, "highest_NQR_line_MHz": 3.2}}}, "structure": {"cell": {"a": 3.414, "b": 4.376, "c": 13.533}, "sites": [["Ta", "4g", 0, 0.25, 0.0871], ["Nb", "4g", 0, 0.25, 0.7365], ["Zn", "4g", 0, 0.25, 0.4265]], "relaxed_in": "r²SCAN", "starting_structure": "a calculated one from the Alexandria database"}, "ground_state": {"method": "r²SCAN", "program": "dft", "energy_above_hull_meV_per_atom": 107, "magnetic_order": "none"}, "notes_on_the_results": {"notes": ["By Löwdin's projections, Nb's d orbitals hold 4.56 electrons, and dxy + dx²−y² − (dxz + dyz)/2 − dz² is −0.01, with z along the axis of Vzz. These counts move charge from anions to cations, so they compare only between sites with like neighbours, and to about 0.03 electron. A positive imbalance makes Vzz more positive, but uneven p orbitals, which aren't counted, often outweigh it.", "At Ta and Zn, a coarser mesh of k-points may change the gradient by up to a quarter, or by 0.04 × 10²¹ V/m² where it is small.", "The remaining notes are on the crystal's structure and ground state.", "The crystal's relaxation began in space group C2/m with 6 atoms in the primitive cell, and ended within 0.03 Å of the higher symmetry of space group Cmme."]}, "run_times": {"this_property": ["r²SCAN single point with electric field gradients, 2 runs (6 atoms): 17 s (3,750 k-points) and 18 s (2,048 k-points) on 16 vCPUs.", "r²SCAN single point (6 atoms, 864 k-points): 28 s on 4 vCPUs (Intel Xeon).", "Together these used 11 vCPU-minutes."]}}